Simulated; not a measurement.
{"formula": "HgGa2Se4", "space_group": "I-4", "property": "relaxed structure and ground state", "method": {"name": "r²SCAN0", "program": "dft", "in_general": "The crystal is relaxed with density functional theory in a plane-wave PAW code, using r²SCAN0, a hybrid of r²SCAN with a quarter of exact exchange, with spin. DFT starts from a learned potential's guess (PET-MAD or PET-OMat) where that lies near the starting structure, and from the starting structure too where the guess goes far. A few collinear magnetic orders are tried wherever a moment survives, and the relaxation keeps the starting symmetry unless such an order lowers it. All this is at 0 K, for perfectly ordered crystals, without zero-point energy, spin–orbit coupling, a Hubbard U or long-range dispersion forces. Here r²SCAN relaxes each crystal first and searches its magnetic orders. r²SCAN0 then relaxes it again on a coarser k-mesh, and its energy is corrected to the usual mesh by the change that r²SCAN shows between the two. In HSE06, where we tested it, that leaves an error of about 2 meV per atom in an insulator, and up to 20 in a metal. Where both functionals give a crystal no moments and a gap of over 0.15 eV, and r²SCAN shows that the coarser mesh displaces its structure, that is corrected in the same way."}, "structure": {"cell": {"a": 5.783, "c": 10.808}, "sites": [["Hg", "2a", 0, 0, 0], ["Ga", "2b", 0, 0, 0.5], ["Ga", "2c", 0, 0.5, 0.25], ["Se", "8g", 0.2276, 0.2351, 0.6377]], "relaxed_in": "r²SCAN0", "starting_structure": "a calculated one from the Materials Project", "before_relaxation": {"space_group": "I-4", "cell": {"a": 5.803, "c": 10.873}, "sites": [["Hg", "2a", 0, 0, 0], ["Ga", "2b", 0, 0, 0.5], ["Ga", "2c", 0, 0.5, 0.25], ["Se", "8g", 0.225, 0.237, 0.6388]]}}, "values": {"volume_Å3_per_atom": 25.82, "density_g_per_cm3": 6.03, "formation_energy_eV_per_atom": -0.695, "band_gap_eV": 2.79, "least_direct_gap_eV": 2.79, "magnetic_order": "none"}, "notes_on_the_results": {"notes": ["Relaxed HgGa₂Se₄: space group I-4, 7 atoms in the primitive cell, 25.82 Å³ per atom, 6.03 g/cm³", "Neighbours: Hg has 4 Se at 2.65 Å [HgSe₄ tetrahedron]. Ga1 has 4 Se at 2.41 Å [GaSe₄ tetrahedron, angles 104 to 112°]. Ga2 has 4 Se at 2.41 Å [GaSe₄ tetrahedron, angles 105 to 119°]. Se has 2 Ga at 2.41 Å (111° apart) and 1 Hg at 2.65 Å. The shortest Hg–Ga distance is 3.96 Å and Ga–Ga 3.96 Å.", "Formation energy: −0.695 eV per atom, from bcc Hg (space group Im-3m; r²SCAN0 puts this form 18 meV per atom lower than α-Hg), α-Ga (space group Cmce) and trigonal Se (space group P3_121).", "Magnetism: no moments.", "r²SCAN had relaxed the crystal to 26.15 Å³ per atom.", "Band gap (r²SCAN0): 2.79 eV, direct, at Γ. On this structure r²SCAN's gap is 1.46 eV, and direct."]}, "run_times": {"this_calculation": ["r²SCAN single point, 4 runs (7 atoms): from 6 s (32 k-points) to 16 s (256 k-points) on 4 vCPUs (Intel Xeon), summing to 46 s.", "r²SCAN relaxation (7 atoms, 4×4×4 k-mesh, 4 steps): 11 s on 4 vCPUs (Intel Xeon).", "r²SCAN0 relaxation (7 atoms, 32 k-points, 4 steps): 59 s on 16 vCPUs (Intel Xeon).", "r²SCAN single point with band energies, 2 runs (7 atoms, 4×4×4 k-mesh): 8 s (bands at 3 k-points) and 16 s (bands at 62 k-points) on 4 vCPUs (Intel Xeon).", "r²SCAN0 single point with band energies (7 atoms, 75 k-points, bands at 1 k-point): 24 s on 16 vCPUs (AMD EPYC).", "Together these used 28 vCPU-minutes."]}}